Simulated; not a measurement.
{"formula": "Sc2Cr2O7", "space_group": "C2/m", "property": "orbital make-up of the electronic states", "method": {"name": "r²SCAN+U (U = 1 eV on Cr), with Löwdin's projections of the states", "program": "our DFT code", "known_error": "In our tests on eleven compounds of Cr to Ni, VASP's U, which acts on other orbitals than our DFT code's, gave the d states 1 to 9 points more of the valence edge, in one made the lowest empty state another band's, and moved the d states' centre up by up to 0.4 eV and the anion's p down by up to 0.6 in the five where those were compared, while another choice of orbitals often changes a share by 10 to 60% of itself."}, "notes": ["Our DFT code projects the states on free atoms' orbitals, made orthogonal by Löwdin's method, and our own script averages over energy, so counts and shares are approximate.", "A shell's centre is the mean energy of the middle 80% of its filled states, over all its element's atoms, and its marks are the means around their 10% and 90% points. Its count includes its share of the bonds, so a formally empty shell has one too.", "What a shell has below the lowest energy that is counted, as in the 2s bands of N, O and F, is left out, so its count can be short.", "Energies are from the valence-band top, and states are counted down to −12 eV. A shell may have gaps between its marks, so its centre is a mean and needn't be a level. Weight in a distant band can pull a mark far out, and the centre too.", "The U lowers the filled states of the shell that it acts on and raises the empty ones, so these figures depend on its size.", "The shares of the highest filled and the lowest empty state are means over any states that are degenerate with them. Those within 0.3 eV can differ, since a flatter band nearby can outweigh that state.", "The rest of the states lies in shells that aren't named, such as most elements' outer s, or in no orbital, as between the atoms. Most metals' empty p shells aren't projected on, so their neighbours' counts and shares take in part of that weight.", "The d shell of Sc is wide enough to take in part of the neighbours' states, so its weight in the filled states can be too high.", "The remaining notes are on the crystal's structure and ground state.", "In our tests on oxides, the gap in r²SCAN with a U missed measured ones by 0.5 eV on average, and was about as often too wide as too narrow.", "r²SCAN+U can choose the wrong magnetic order, or give one to a crystal that really has none."], "caution": "The crystal's structure or ground state is in some doubt; see the notes after the results.", "values": {"filled_shells": {"Sc 3d": {"electrons_per_atom": 1.1, "centre_eV": -3.9, "lower_mark_eV": -5.3, "upper_mark_eV": -1.8}, "Cr 3d": {"electrons_per_atom": 3.9, "centre_eV": -3.36, "lower_mark_eV": -5.4, "upper_mark_eV": -0.1}, "O 2p": {"electrons_per_atom": 4.9, "centre_eV": -3.47, "lower_mark_eV": -5.3, "upper_mark_eV": -1.5}}, "shares_within_0.3_eV_of_the_valence_band_top_percent": {"Cr 3d": 51, "O 2p": 43, "Sc 3d": 3, "the rest": 4}, "shares_within_0.3_eV_of_the_conduction_band_bottom_percent": {"Cr 3d": 60, "O 2p": 19, "Sc 3d": 14, "the rest": 6}, "shares_of_the_highest_filled_state_percent": {"Cr 3d": 50, "O 2p": 45, "Sc 3d": 1, "the rest": 4}, "shares_of_the_lowest_empty_state_percent": {"Cr 3d": 61, "O 2p": 17, "Sc 3d": 16, "the rest": 6}}, "structure": {"cell": {"a": 6.26, "b": 8.903, "c": 5.022, "beta": 100.47}, "sites": [["Sc", "4g", 0, 0.3115, 0], ["Cr", "4i", 0.2535, 0, 0.3944], ["O", "2c", 0, 0, 0.5], ["O", "4i", 0.4302, 0, 0.7264], ["O", "8j", 0.2291, 0.1686, 0.2021]], "relaxed_in": "r²SCAN+U (U = 1 eV on Cr)", "starting_structure": "a calculated one from the Alexandria database"}, "ground_state": {"method": "r²SCAN+U", "program": "our DFT code", "energy_above_hull_meV_per_atom": 71, "magnetic_order": "antiferromagnetic"}, "notes_on_the_results": {"notes": ["The remaining notes are on the crystal's structure and ground state.", "The electrons with a U may settle in several states, and this is the lowest that a search found in this cell."]}, "run_times": {"this_property": ["Our DFT code, r²SCAN+U single point with density of states (22 atoms, 80 k-points, 792-point k-mesh for the density of states, spin-polarised): 95 s on 16 vCPUs (AMD EPYC)."]}}